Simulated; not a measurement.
{"formula": "Y2Se3", "space_group": "Fddd", "property": "point defect", "of": {"defect": "Hf on Y's site", "site": ["Y", "16g", 0.125, 0.125, 0.0409]}, "method": {"name": "r²SCAN+rVV10 supercell at one k-point, searched from several starting structures in PBEsol, corrected for its size, and set against HSE06's band edges", "program": "VASP 6.6.1, with our DFT code for the band edges and the permittivity, and pydefect 0.10.1 for the correction"}, "notes": ["Charges from +1 to −1 were calculated, in a supercell of 60 atoms whose images lie 11.5 Å apart. There, at one mean-value k-point, away from Γ, VASP relaxed eleven defect structures with PBEsol, and then, with r²SCAN+rVV10, the best at each charge that the defect held. A relaxation stops, often at its first step in the second functional, once it is predicted to gain under 4 meV more in the first or 8 meV in the second, and that gain is counted. One that runs out of steps may have up to 50 meV left. The size correction (after Kumagai and Oba) uses a static permittivity of 14.3 to 15.1 by axis. Of two sites it is on the one that is lowest at a charge of +1, by 0.22 eV in PBEsol. Its other charges were started only there, and on another site its levels may differ.", "Only the nearest neighbours are listed, so longer bonds may be left out.", "The remaining notes are on the crystal's structure and ground state.", "The gap in r²SCAN+rVV10 is typically 20 to 30% too narrow, by our tests."], "caution": "Some of these results are doubtful; see the notes after them.", "values": {"host_band_gap_eV": 2.07, "stable_charges": [1, 0], "transition_levels": [{"charges": "+1/0", "above_valence_band_eV": 2.05, "below_conduction_band_eV": 0.03, "kind": "shallow donor"}], "formation_energy_with_fermi_level_at_valence_band_top_eV": {"+1": -1.55, "0": 0.5}, "formation_energy_with_fermi_level_in_mid_gap_eV": -0.51, "growth_for_these_energies": {"favours_the_defect": "most", "chemical_potentials_from_elements_at_0_K_eV": {"Hf": -0.86, "Y": -2.65}, "in_equilibrium_with": ["solid HfSe (structure by analogy)", "solid HfSe₂ from the Materials Project"]}}, "structure": {"origin_choice": 2, "cell": {"a": 8.176, "b": 11.46, "c": 24.404}, "sites": [["Y", "16g", 0.125, 0.125, 0.0409], ["Y", "16g", 0.125, 0.125, 0.3779], ["Se", "16e", 0.368, 0.125, 0.125], ["Se", "32h", 0.1178, 0.3729, 0.2063]], "relaxed_in": "r²SCAN+rVV10", "starting_structure": "a calculated one from the Materials Project"}, "ground_state": {"method": "r²SCAN+rVV10", "program": "our DFT code", "energy_above_hull_meV_per_atom": 0, "magnetic_order": "none"}, "notes_on_the_results": {"notes": ["Aligned by the mean electrostatic potential, HSE06's valence-band top lies 0.26 eV below r²SCAN+rVV10's, and its conduction-band bottom 0.16 eV above r²SCAN+rVV10's, whose gap is 1.65 eV with the supercell's settings. Unless it is said below, a deep level stays put while those edges move, so its depth changes by that edge's shift.", "The level (+1/0) is shallow: no deeper state of its electron was found by a search that began in PBEsol, and a hydrogen-like model with a calculated band mass of 0.46 free-electron masses binds it by roughly 0.028 eV.", "At a charge of +1, it has 6 Se at 2.69 to 2.73 Å, where Y had 6 Se at 2.85 Å.", "Where Hf has a partly filled d or f shell, its levels are less sure, since r²SCAN misplaces such a shell. At a charge of −1 the extra electrons spread widely from each of the search's usual starting structures that settled in PBEsol, whose conduction band lies too low. So four distorted starting structures were relaxed again at a k-point where that band lies 0.25 eV higher. None gave a settled structure with those electrons localised in the gap. A DX centre isn't ruled out.", "With the Fermi level less than 1.55 eV above the valence-band top its energy is below zero, so it would form until it had pushed the Fermi level back."], "on_the_method": {"known_error": "Twenty donors' levels were 0.15 eV from measured ones on average, but the seven deeper than 0.1 eV were 0.4 off and the worst 1.4; formation energies were 0.5 eV off for Schottky and Frenkel pairs, nearly all in halides, and a like calculation of neutral oxygen vacancies was 0.8 eV off."}}, "run_times": {"this_property": ["Our DFT code, r²SCAN single point (20 atoms, 25 k-points): 19 s on 4 vCPUs (AMD EPYC).", "Our DFT code, r²SCAN single point (20 atoms, 96 k-points): 13 s on 16 vCPUs (AMD EPYC).", "Our DFT code, r²SCAN single point with band energies (20 atoms, 25 k-points, bands at 33 k-points): 14 s on 16 vCPUs (AMD EPYC).", "Our DFT code, r²SCAN single point with band energies (20 atoms, 25 k-points, bands at 8 k-points): 22 s on 4 vCPUs (AMD EPYC).", "Our DFT code, HSE06 single point with band energies (20 atoms, 25 k-points, bands at 1 k-point): 2.8 min on 32 vCPUs (AMD EPYC).", "Our DFT code, r²SCAN single point with band energies (20 atoms, 32 k-points, bands at 4 k-points): 20 s on 4 vCPUs (AMD EPYC).", "Our DFT code, r²SCAN DFPT Γ-point phonons, permittivity and Born charges with their ground state (20 atoms, 32 k-points, further k-points of its own for the field's response): 2.4 min on 16 vCPUs (AMD EPYC).", "pydefect, finite-size charge corrections, 10 runs: 2 to 3 s each on 4 vCPUs (AMD EPYC), summing to 29 s.", "Its runs, timed or not, include those on the perfect crystal, and any on an element, but not those behind its hull of competing phases."]}}